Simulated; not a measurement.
{"formula": "Cs2Co3S4", "space_group": "Ibam", "property": "electronic permittivity and Born charges", "method": {"name": "HSE06 perturbation theory, with the ions held, on the structure from r²SCAN, in its magnetic order", "program": "dft", "known_error": "In our tests of HSE06 on 15 magnetic insulators, beside four in which it gave no value or didn't finish, the electronic permittivity was typically 6% from the measured one, and no crystal's mean error was much over 10%, except in two compounds of Eu, whose values were 20 and 51% too high."}, "notes": ["The indices and the reflectance, at normal incidence, hold well below the gap and above the vibrations, and the polarisability is by Clausius and Mossotti's relation. A single permittivity is a mean over directions, and the single index and the reflectance follow from the mean electronic permittivity. The principal indices are listed lowest first, and the birefringence is their spread.", "Tensors have x along a and y in the plane of a and b, and a Born tensor is that of the atom at its site's listed position, with a row for each direction of the field. An element's sites are numbered in the structure's order.", "The structure's stability wasn't tested in HSE06.", "The remaining notes are on the crystal's structure and ground state.", "r²SCAN's large moments can open a gap in a chalcogenide or pnictide of Fe, Co or Ni that is really a metal, as FeSe is, though a real gap may also be over twice as wide.", "r²SCAN can choose the wrong magnetic order, or give one to a crystal that really has none."], "caution": "Some of these results are doubtful; see the notes after them.", "structure": {"cell": {"a": 5.679, "b": 11.233, "c": 13.86}, "sites": [["Cs", "8j", 0.2357, 0.3789, 0], ["Co", "4a", 0, 0, 0.25], ["Co", "8g", 0, 0.2656, 0.25], ["S", "16k", 0.2233, 0.133, 0.1616]], "relaxed_in": "r²SCAN", "starting_structure": "a measured one from the Crystallography Open Database"}, "values": {"electronic_permittivity": 4.85, "refractive_index": 2.2, "principal_refractive_indices": [2.014, 2.284, 2.297], "birefringence": 0.283, "reflectance_below_the_gap": 0.141, "electronic_polarisability_Å3_per_formula_unit": 29.7, "electronic_permittivity_tensor": [[5.28, 0, 0], [0, 5.22, 0], [0, 0, 4.06]], "born_charges_e": [{"site": "Cs", "mean": 1.44, "tensor": [[1.24, 0.12, 0], [0.02, 1.24, 0], [0, 0, 1.83]]}, {"site": "Co1", "mean": 1.62, "tensor": [[1.48, 0, 0], [0, 2.75, 0], [0, 0, 0.64]]}, {"site": "Co2", "mean": 1.48, "tensor": [[2.16, 0, 0.38], [0, 1.53, 0], [0.01, 0, 0.75]]}, {"site": "S", "mean": -1.86, "tensor": [[-2.07, -0.37, 0.11], [-0.46, -2.07, -0.2], [0.16, -0.22, -1.45]]}]}, "ground_state": {"method": "r²SCAN", "program": "dft", "energy_above_hull_meV_per_atom": 0, "magnetic_order": "antiferromagnetic"}, "notes_on_the_results": {"notes": ["Where the gap without exact exchange is narrow or closed, as it is here, HSE06's electronic permittivity can be far off.", "The remaining notes are on the crystal's structure and ground state.", "Learned potentials relaxed some other structures of this formula and put them higher, and DFT didn't calculate them, so one may still be lower.", "A non-collinear magnetic order, of which none was calculated, is likely to be lower."]}, "run_times": {"this_property": ["HSE06 single point (18 atoms, 24 k-points, spin-polarised): 3.1 min on 16 vCPUs (Intel Xeon).", "HSE06 DFPT permittivity and Born charges with their ground state (18 atoms, 24 k-points, further k-points of its own for the field's response, spin-polarised): 26 min on 32 vCPUs (Intel Xeon).", "Together these used 14 vCPU-hours."]}}